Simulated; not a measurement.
{"formula": "Fe5Pt6Ga", "space_group": "Immm", "property": "plasma frequency and Fermi velocity", "method": {"name": "r²SCAN", "program": "The DFT code and BoltzTraP2 26.3.1", "known_error": "In our tests on 28 metals, its plasma frequencies missed the measured ones by 13% in the median and were mostly too high, most of all in the magnets Fe and FeSn, at 1.7 and 2.6 times the measured."}, "notes": ["BoltzTraP2 interpolated the bands from 11197 irreducible k-points. The sums over the Fermi surface are at 300 K, without spin–orbit coupling. The plasma frequency is Drude's, unscreened. All electrons are taken to have one mean free path λ, which isn't calculated. Correlations that make electrons heavier are left out.", "These are the figures of the magnetic order that is given, and can change much with that order.", "The remaining notes are on the crystal's structure and ground state.", "r²SCAN puts the magnetic metals Cr, Fe and Co too low in energy beside many of their compounds, so one that has been made can seem unstable, most of all where that element is among its competing phases.", "r²SCAN can give a metal moments that are too large, or that the real one lacks, and can choose the wrong order."], "values": {"plasma_frequency_eV": 5.23, "rms_fermi_velocity_1e5_m_per_s": 5.64, "resistivity_times_mean_free_path_1e-16_ohm_m2": 14.2, "lowest_plasma_frequency_eV": 4.84, "highest_plasma_frequency_eV": 5.81, "resistivity_times_mean_free_path_along_best_axis_1e-16_ohm_m2": 12.8, "resistivity_times_mean_free_path_along_worst_axis_1e-16_ohm_m2": 18.3, "spin_polarisation_of_current_percent": 75}, "structure": {"cell": {"a": 3.905, "b": 7.335, "c": 11.771}, "sites": [["Fe", "2a", 0, 0, 0], ["Fe", "4i", 0, 0, 0.3204], ["Fe", "4j", 0.5, 0, 0.1573], ["Pt", "4h", 0, 0.2373, 0.5], ["Pt", "8l", 0, 0.2556, 0.1676], ["Ga", "2d", 0.5, 0, 0.5]], "relaxed_in": "r²SCAN", "starting_structure": "a calculated one from the Alexandria database"}, "ground_state": {"method": "r²SCAN", "program": "dft", "energy_above_hull_meV_per_atom": 8, "magnetic_order": "ferromagnetic"}, "notes_on_the_results": {"notes": ["The plasma frequency is 5.81 eV along b, 4.98 along a and 4.84 along c, with a root mean square of 5.23.", "The resistivity times λ is 12.8 × 10⁻¹⁶ Ω m² along a, 12.8 along b and 18.3 along c, with a harmonic mean of 14.2.", "The mean plasma frequency is 4.89 eV for the majority spin and 1.86 eV for the minority spin, which add in squares. In these sums the two spins have 0.11 and 0.35 states per eV and atom, with root-mean-square velocities of 10.7 and 2.30 × 10⁵ m/s. With one relaxation time, the current's spin polarisation is 75%, in favour of the majority spin."]}, "run_times": {"this_property": ["r²SCAN single point with band energies, 58 runs (12 atoms, 540 k-points, spin-polarised): from 34 s (bands at 78 k-points) to 1.8 min (bands at 316 k-points) on 16 vCPUs, summing to 50 min.", "BoltzTraP2, band interpolation and Boltzmann transport, 4 runs (12 atoms, 15 bands): from 27 s (78 irreducible k-points) to 41 s (1,319 irreducible k-points) on 4 vCPUs (AMD EPYC), summing to 2.2 min.", "BoltzTraP2, band interpolation and Boltzmann transport, 2 runs (12 atoms, 15 bands): 80 s (3,789 irreducible k-points) and 6.5 min (11,197 irreducible k-points) on 32 vCPUs (AMD EPYC).", "Together these used 18 vCPU-hours."]}}